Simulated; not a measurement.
{"formula": "BaAg2MnS4", "space_group": "I222", "property": "magnetic moments under pressure", "method": {"name": "r²SCAN, from cells of slightly less and more volume with the shape and atoms relaxed, at 0 K", "program": "dft", "known_error": "In our tests of r²SCAN on three strongly magnetic metals, the net moment's fall with pressure was within 12% of the measured one in two of them, but three times too small in YFe₂, and in 29 crystals whose d ln m/d ln V was 1 or more, another meta-GGA found no magnetic order in half, and typically differed by a factor of two in the rest."}, "notes": ["The remaining notes are on the crystal's structure and ground state.", "Without a U, r²SCAN can turn an insulating sulfide or selenide with moments into a metal, as r²SCAN did GaV₄S₈ in our tests, though most such metals had no gap in HSE06 either.", "r²SCAN can give a metal moments that are too large, or that the real one lacks, and can choose the wrong order."], "values": {"log_moment_slope_with_log_volume": 0.94, "hydrostatic_bulk_modulus_GPa": 46.4}, "structure": {"cell": {"a": 6.328, "b": 7.123, "c": 8.128}, "sites": [["Ag", "4i", 0, 0, 0.3065], ["Ba", "2b", 0.5, 0, 0], ["Mn", "2d", 0, 0.5, 0], ["S", "8k", 0.1797, 0.302, 0.166]], "relaxed_in": "r²SCAN", "starting_structure": "a calculated one from the Alexandria database"}, "ground_state": {"method": "r²SCAN", "program": "dft", "energy_above_hull_meV_per_atom": 70, "magnetic_order": "ferromagnetic"}, "notes_on_the_results": {"notes": ["With 2% less and more volume (steps of 0.02 in ln V), and the shape and atoms relaxed, in the same magnetic order, the pressure changes by +1.03 and −0.83 GPa, which is a bulk modulus of 46.4 GPa. Each 1% of volume changes a by 0.47%, b by 0.04% and c by 0.48%.", "The integral of the spin density's size, which is 0.56 μB per atom, changes by −1.47% when squeezed and by +2.27% when stretched, so d ln m/d ln V is 0.94. The net moment changes by +0.009 and −0.014 μB per formula unit."]}, "run_times": {"this_property": ["r²SCAN relaxation in a fixed cell, 8 runs (8 atoms, 8×8×8 k-mesh, spin-polarised): from 39 s (4 steps) to 60 s (5 steps) on 16 vCPUs (AMD EPYC), summing to 6.5 min."]}}